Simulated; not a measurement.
{"formula": "Co7Zn", "space_group": "Fm-3m", "property": "relaxed structure and formation energy", "method": {"name": "r²SCAN", "program": "dft", "known_error": "On magnetic metals in our tests, it missed measured formation enthalpies by 0.08 eV per atom and volumes by 2% on average. Its competing phases and elements may have used any of our builds. Put on one zero, their energies agreed within 0.13 meV per atom in nine of ten, but about one magnetic run in fifty ended in another state."}, "notes": ["A learned potential took the relaxation's first steps, and DFT finished it. No distortion of lower symmetry was looked for, except any that an order of spins or orbitals brings, so the crystal may be unstable against one.", "The hull is built from a list of measured and predicted phases of these elements, in the same method. Most of those were relaxed by a learned potential and then loosely by DFT, which in a few left the potential's cell as it was.", "In our tests the cohesive energies of 22 transition metals missed by 0.4 eV per atom on average, and a compound carries its elements' errors in proportion.", "The states at the Fermi level are averaged over about 0.1 eV.", "A label such as Co1 counts that element's sites, in the structure's order.", "The formation energy is relative to ferromagnetic fcc Co (lower in r²SCAN than its usual form) and hcp Zn.", "Our list of phases has no other structure of this formula, so none was compared.", "r²SCAN puts the magnetic metals Cr, Fe and Co too low in energy beside many of their compounds, so one that has been made can seem unstable, most of all where that element is among its competing phases. In our tests, the formation energies of CoSb, Co₂P, Zr₂Co, HfCo₂, FeGe, FeSi and Cr₃Si lay about 0.1 to 0.2 eV per atom above measured ones, but those of Pt's alloys with Cr or Fe (CrPt₃, FePt, FePt₃ and Fe₃Pt) lay about as far below.", "r²SCAN can give a metal moments that are too large, or that the real one lacks, and can choose the wrong order."], "structure": {"cell": {"a": 7.093}, "sites": [["Co", "4a", 0, 0, 0], ["Co", "24d", 0, 0.25, 0.25], ["Zn", "4b", 0.5, 0.5, 0.5]], "relaxed_in": "r²SCAN", "before_relaxation": {"source": "a calculated one from the Alexandria database", "space_group": "Fm-3m", "cell": {"a": 7.102}, "sites": [["Co", "4a", 0, 0, 0], ["Co", "24d", 0, 0.25, 0.25], ["Zn", "4b", 0.5, 0.5, 0.5]]}}, "values": {"formation_energy_eV_per_atom": 0.054, "energy_above_hull_meV_per_atom": 69, "cohesive_energy_eV_per_atom": 4.27, "band_gap_eV": 0.0, "states_at_fermi_level_per_eV_per_atom": 0.9, "unenhanced_sommerfeld_coefficient_mJ_per_K2_per_mol_of_atoms": 2.11, "density_g_per_cm3": 8.9, "volume_Å3_per_atom": 11.15, "magnetic_order": "ferromagnetic", "kind_of_order_is_decided_in_this_method": true, "net_moment_μB_per_formula_unit": 12.51, "dimensions_of_bonding": 3, "is_polar": false, "nearest_neighbours_Å": {"Co–Co": 2.51, "Co–Zn": 2.51}, "neighbours": {"Co1": "12 Co at 2.51 Å [cuboctahedron]", "Co2": "10 Co at 2.51 Å and 2 Zn at 2.51 Å [cuboctahedron]", "Zn": "12 Co at 2.51 Å [cuboctahedron]"}, "lowest_mixture_of_other_formulas": [{"formula": "Co", "share_of_atoms": 0.792}, {"formula": "Co2Zn3", "space_group": "P4_132", "share_of_atoms": 0.208, "formation_energy_eV_per_atom": -0.069, "structure_is_from": "our own calculations"}], "energy_above_that_mixture_meV_per_atom": 69}, "run_times": {"relaxation_and_ground_state": ["The learned potential PET-OMat, first guess at the structure, which DFT may not use (8 atoms): 7 s on 4 vCPUs (Intel Xeon).", "r²SCAN single point, 10 runs: from 4 s (8 atoms, 8×8×8 k-mesh, light settings) to 31 s (8 atoms, 1,024 k-points, spin-polarised) on 4 vCPUs (Intel Xeon), summing to 3.2 min.", "r²SCAN single point, 5 runs (16 atoms, spin-polarised): from 6 s to 33 s (both of those: 256 k-points, light settings) on 16 vCPUs, summing to 82 s.", "r²SCAN relaxation (8 atoms, 432 k-points, spin-polarised, 5 steps): 24 s on 4 vCPUs (Intel Xeon).", "r²SCAN relaxation, 2 runs (spin-polarised): 8 s (8 atoms, 432 k-points, 7 steps) and 18 s (16 atoms, 256 k-points, 9 steps) on 16 vCPUs (AMD EPYC).", "r²SCAN single point with band energies (8 atoms, 1,024 k-points, bands at 96 k-points, spin-polarised): 41 s on 4 vCPUs (Intel Xeon).", "Together these used 46 vCPU-minutes."]}}